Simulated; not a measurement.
{"property": "migration barrier of a dopant or an impurity", "host": "ZrSiO4", "host_structure": "zircon-type", "guest": "Mn", "defect": "interstitial Mn", "charge": 3, "unpaired_electrons": 4, "choice_of_charge": "A rough first look in r²SCAN tried the charges +3, +2, +1 and 0. This one was taken as the lowest of those over part of the gap. It needn't be the stable one at a given Fermi level.", "definition": "The highest point of the lowest path that was found on which the guest can travel without end in at least one direction, counted from the defect's lowest form (a form is a relaxed local minimum), at a fixed charge and spin. As for diffusion in equilibrium, the path needn't pass through that form, though a guest that starts there has to get out of it first. The guest may take a host atom's site while that atom stays beside it (within 3.3 Å for the lowest form, unless the path has a lower one, and about 4.7 Å on the way, or 0.3 Å more in the larger cell). It leaves out the energy to form the defect, and any trapping at others.", "method": "Plane-wave PAW DFT in our DFT code, on the host's r²SCAN lattice, with the supercell fixed and all atoms free. Forms were relaxed from many starts and joined by climbing-image elastic bands, in r²SCAN at 420 eV, in 96 sites with one mean-value k-point. The search then went on from its low forms and hops in 324 sites with the Γ point. In all it took 131 relaxations and 89 bands in r²SCAN. r²SCAN's barrier is from single points on the deciding structures, at 520 eV with one mean-value k-point. HSE06's adds to each of those the change from r²SCAN to HSE06 in the 96-site cell, where both relaxed the forms and the bands. HSE06 had no search of its own. The number of unpaired electrons was held, and a path on which it changes could be lower. A charged cell has a uniform background, and no correction, which would nearly cancel in a barrier. There is no zero-point, thermal, spin–orbit or added dispersion term.", "known_errors": "Against measured barriers of interstitials, r²SCAN missed 13 in covalent semiconductors, mostly silicon, by 0.11 eV on average (at worst 0.75 too low); 5 of H, Li and He in TiO₂, SnO₂ and In₂O₃ by 0.42 eV on average (at worst 1.15 too low); and 10 loosely measured ones, most in nitrides, by 0.43 eV on average (at worst 1.15 too low). HSE06 did about as well. None was of a halogen or in HfO₂, ZrO₂ or Al₂O₃, and a measured barrier can include trapping or be along a harder direction. The search can miss a lower form or path. A second one, with other random starts and twice the effort, moved 3 of 97 barriers by over 0.1 eV. VASP, on the same structures, came within 0.02 eV of 18 r²SCAN barriers of closed-shell defects in hosts with a gap, on average, and 0.11 at worst.", "migration_barrier_eV": {"r2SCAN": 0.71, "HSE06": 0.74}, "r2SCAN_barrier_is_for_travel": "along [0 0 1]", "directions": {"about": "These are r²SCAN's as relaxed, and those by extent count from form A. Directions and planes are in the conventional cell, and stand for their equivalents, which together may span more dimensions than one path does. All but the lowest had a lighter search, and so are upper bounds.", "r2SCAN_barriers_by_extent_of_travel_eV": {"along [0 0 1]": 0.71, "in all three dimensions": 1.74}}, "path": {"about": "Structures and energies here are r²SCAN's as relaxed, before the final single points, and energies count from form A. A letter stands for all of a form's copies by symmetry, and a hop may be taken either way. Up to five of the lowest forms are listed, with those on the path. Other atoms than those named may lie well off their sites.", "forms": {"A": {"r2SCAN_energy_eV": 0.0, "is": "Mn between the sites. Nearest to the guest are 6 O at 1.84 to 2.12 Å."}, "B": {"r2SCAN_energy_eV": 0.59, "is": "Mn between the sites. Nearest to the guest are 5 O at 1.75 to 2.09 Å."}, "C": {"r2SCAN_energy_eV": 0.98, "is": "Mn between the sites, with a displaced Si atom 3.1 Å from it. Nearest to the guest are 2 O at 1.76 Å and 2 O at 2.12 to 2.13 Å."}, "D": {"r2SCAN_energy_eV": 1.18, "is": "Mn between the sites. Nearest to the guest are 3 O at 1.79 to 1.87 Å and 1 O at 2.09 Å."}, "E": {"r2SCAN_energy_eV": 1.34, "is": "Mn between the sites. Nearest to the guest are 3 O at 1.80 to 1.91 Å and 2 O at 2.14 to 2.20 Å."}}, "hops": [{"hop": 1, "between": ["A", "A"], "largest_moves": "Mn by 1.5 Å", "r2SCAN_energies_along_it_eV": [0.0, 0.29, 0.71, 0.28, 0.0], "is_the_highest": true}], "a_sequence_of_hops_that_repeats": [1], "at_the_highest_saddle": "Nearest to the guest are 4 O at 1.86 to 1.90 Å."}, "other_spins_with_energies_over_this_lowest_form": [{"unpaired_electrons": 2, "lowest_form_eV": {"r2SCAN_in_the_smaller_cell": 0.29}, "top_of_its_path_eV": {"r2SCAN_in_the_smaller_cell": 1.55}}], "r2SCAN_as_relaxed_by_sites_in_the_supercell_eV": {"96": 0.72, "324": 0.71, "96, for the larger cell's form and saddle": 0.72}, "structures": {"about": "The cells are the host's r²SCAN ones. The atoms are those within 4.5 Å of the guest, in Å from it, as r²SCAN relaxed them. The saddle needn't lie beside the lowest form.", "space_group": "I4_1/amd (141)", "conventional_cell_ang": [[6.624, 0.0, 0.0], [0.0, 6.624, 0.0], [0.0, 0.0, 5.988]], "supercell_ang": [[-9.935, 9.935, 8.982], [9.935, -9.935, 8.982], [9.935, 9.935, -8.982]], "lowest_form": ["Mn 0.00 0.00 0.00", "O 1.81 -0.25 0.25", "O -1.82 -0.23 -0.30", "O -0.38 -1.31 1.46", "O 0.40 1.65 -1.15", "O -0.43 1.74 1.12", "O 0.38 -1.36 -1.58", "Si -1.83 -1.57 0.73", "Si 1.80 -1.59 -0.79", "Zr 1.82 2.04 0.80", "Zr -1.84 2.03 -0.83", "O 1.67 0.65 2.61", "O -1.70 0.65 -2.65", "Zr 1.75 -1.51 2.29", "O 1.78 -2.70 0.35", "O -1.81 -2.69 -0.39", "Zr -1.75 -1.51 -2.34", "Si 1.65 1.81 -2.25", "Si -1.67 1.84 2.22", "O 2.85 1.90 -1.16", "O -2.88 1.91 1.13", "O -1.68 0.60 3.27", "O 1.67 0.59 -3.32", "O -2.90 -1.52 1.89", "O 2.90 -1.53 -1.92", "O 1.61 3.99 0.30", "O -1.64 3.99 -0.34", "O 0.42 -1.44 4.09", "O 3.80 1.88 1.17", "O -0.44 -1.45 -4.14", "O 1.67 3.09 2.66", "O 3.76 -1.43 1.81", "O -3.82 1.88 -1.21", "O -1.68 3.09 -2.70", "O -3.77 -1.43 -1.85", "Zr -1.73 -1.45 3.82", "Zr 1.70 -1.46 -3.85", "Si 1.65 1.84 3.73"], "highest_saddle": ["Mn 0.00 0.00 0.00", "O -0.31 -1.63 -0.83", "O -1.63 -0.31 0.83", "O -0.35 1.82 -0.42", "O 1.82 -0.35 0.42", "Si -1.76 -1.76 0.00", "O 0.53 1.64 1.84", "O 1.64 0.53 -1.84", "Zr 1.97 1.97 0.00", "Si 1.80 -1.63 1.51", "Si -1.63 1.80 -1.51", "O 0.48 -1.54 2.44", "O -1.54 0.48 -2.44", "Zr 1.91 -1.68 -1.57", "Zr -1.68 1.91 1.57", "O 1.85 -2.79 0.40", "O -2.79 1.85 -0.40", "O -2.82 -1.70 -1.17", "O -1.70 -2.82 1.16", "O 0.54 -1.57 -3.36", "O -1.57 0.54 3.36", "Zr -1.58 -1.62 3.08", "Zr -1.62 -1.58 -3.08", "Si 1.73 1.73 2.97", "Si 1.72 1.73 -2.97", "O 2.98 1.80 1.91", "O 1.80 2.98 -1.91", "O 2.98 -1.57 2.59", "O -1.57 2.98 -2.59", "O 3.91 1.75 -0.44", "O 1.75 3.91 0.44", "O 3.89 -1.54 -1.09", "O -1.55 3.89 1.09", "O 1.75 0.51 4.04", "O 0.51 1.75 -4.04"]}, "warnings_in_any_run_including_those_set_aside": {"cutoff_below_recommended": "The cutoff of 420 eV is below the recommended 500 eV.", "changed_orbitals": "An atom's p, d or f electrons moved to other orbitals or atoms between two SCF runs.", "changed_spin": "The magnetic moment of an atom or the cell changed by 0.5 Bohr magnetons between two SCF runs.", "neb_electronic_states": "The barrier may be based on energies from two different electronic states.", "neb_end_point": "The last end point is at least 0.121 eV higher than another geometry on the same side of the energy maximum, so the barrier from this end point is underestimated."}, "run_times": ["a first look at one charge, with several r²SCAN relaxations side by side, in our DFT code (97 atoms): 650 s on 16 vCPUs (AMD EPYC).", "a stretch of the search, which is many r²SCAN relaxations and elastic bands, in our DFT code, 4 runs (97 atoms): 1,939 to 6,454 s each on 16 vCPUs (AMD EPYC).", "r²SCAN single point, in our DFT code, 8 runs (97 atoms): 14 to 44 s each on 16 vCPUs (AMD EPYC).", "a stretch of the search, which is many r²SCAN relaxations and elastic bands, in our DFT code (325 atoms): 3,907 s on 32 vCPUs (AMD EPYC).", "r²SCAN single point, at the higher cutoff and on the finer mesh, in our DFT code, 2 runs (325 atoms): 206 to 217 s each on 16 vCPUs (AMD EPYC).", "relaxations in r²SCAN and then in HSE06, in our DFT code (97 atoms): 185 s on 16 vCPUs (AMD EPYC).", "elastic bands in r²SCAN and then in HSE06, with their ends' relaxations, in our DFT code (97 atoms): 608 s on 16 vCPUs (AMD EPYC).", "HSE06 single point, in our DFT code (97 atoms): 116 s on 16 vCPUs (AMD EPYC)."]}